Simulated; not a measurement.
{"formula": "K4HCl2F", "space_group": "P2/m", "property": "electric field gradients and quadrupole couplings", "method": {"name": "r²SCAN+rVV10", "program": "dft", "known_error": "In our tests on 74 crystals, 83 quadrupole couplings of various elements lay typically 10% from the measured ones, and within 25% four times in five, though small ones can be far off."}, "notes": ["The gradients are for atoms at rest. Vzz is the tensor's principal value of largest size. A coupling is the size of eQVzz/h, for the isotope's tabulated quadrupole moment Q (Stone, IAEA, INDC(NDS)-0833, 2021). A site's number counts its element's sites in the structure's order.", "Our tests had no ²H.", "The remaining notes are on the crystal's structure and ground state.", "The gap in r²SCAN+rVV10 is typically 20 to 30% too narrow, by our tests."], "caution": "Some of these results are doubtful; see the notes after them.", "values": {"sites": {"K1": {"Vzz_1e21_V_per_m2": 0.2, "asymmetry": 0.03, "isotope": "39K", "quadrupole_coupling_size_MHz": 0.293, "highest_NQR_line_MHz": 0.146}, "K2": {"Vzz_1e21_V_per_m2": 0.077, "asymmetry": 0.84, "isotope": "39K", "quadrupole_coupling_size_MHz": 0.112, "highest_NQR_line_MHz": 0.062}, "H": {"Vzz_1e21_V_per_m2": -0.032, "asymmetry": 0.28, "isotope": "2H", "quadrupole_coupling_size_MHz": 0.0022, "highest_NQR_line_MHz": 0.0018}, "Cl1": {"Vzz_1e21_V_per_m2": 1.49, "asymmetry": 0.28, "Vzz_axis": "at 49° to its shortest bond (to K)", "isotope": "35Cl", "quadrupole_coupling_size_MHz": 2.95, "highest_NQR_line_MHz": 1.49}, "Cl2": {"Vzz_1e21_V_per_m2": 1.62, "asymmetry": 0.24, "Vzz_axis": "at 47° to its shortest bond (to K)", "isotope": "35Cl", "quadrupole_coupling_size_MHz": 3.2, "highest_NQR_line_MHz": 1.62}, "F": {"Vzz_1e21_V_per_m2": -0.55, "asymmetry": 0.52}}}, "structure": {"cell": {"a": 7.127, "b": 4.118, "c": 7.194, "beta": 109.26}, "sites": [["K", "2m", 0.2679, 0, 0.7853], ["K", "2n", 0.2464, 0.5, 0.2178], ["H", "1a", 0, 0, 0], ["Cl", "1f", 0, 0.5, 0.5], ["Cl", "1g", 0.5, 0, 0.5], ["F", "1e", 0.5, 0.5, 0]], "relaxed_in": "r²SCAN+rVV10", "starting_structure": "a calculated one from the Alexandria database"}, "ground_state": {"method": "r²SCAN+rVV10", "program": "dft", "energy_above_hull_meV_per_atom": 32, "magnetic_order": "none"}, "notes_on_the_results": {"notes": ["By Löwdin's projections, Cl1's p orbital along the axis of Vzz holds 1.93 electrons, and the two across it 1.94 each on average; Cl2's p orbital along the axis of Vzz holds 1.93 electrons, and the two across it 1.94 each on average. These counts move charge from anions to cations, so they compare only between sites with like neighbours, and to about 0.03 electron. In our tests an imbalance of under 0.2 electron followed the gradient poorly.", "Where the asymmetry is near 1, Vzz's sign and axis say little."]}, "run_times": {"this_property": ["r²SCAN+rVV10 single point with electric field gradients (8 atoms, 210 k-points): 16 s on 4 vCPUs (Intel Xeon).", "r²SCAN+rVV10 single point (8 atoms, 210 k-points): 27 s on 4 vCPUs (Intel Xeon).", "Together these used 2.9 vCPU-minutes."]}}